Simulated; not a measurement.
{"formula": "VCoB3", "space_group": "Cmcm", "property": "pair of antisites", "of": {"defect": "Co and V on each other's sites", "charge": 0}, "method": {"name": "r²SCAN supercell, relaxed in a fixed cell", "program": "dft", "known_error": "It wasn't checked against measurement; in our tests larger cells changed it by up to 0.52 eV, and may change it by more where the two atoms aren't neighbours or leave their sites."}, "notes": ["Two nearby atoms of unlike elements, from among B, Co and V, were exchanged in a supercell of 100 atoms that repeats every 9.4 Å, and all atoms were relaxed in the fixed cell.", "An element's sites are numbered in the order in which the structure lists them."], "structure": {"cell": {"a": 2.989, "b": 17.376, "c": 2.965}, "sites": [["V", "4c", 0, 0.0747, 0.25], ["Co", "4c", 0, 0.7959, 0.25], ["B", "4c", 0, 0.3751, 0.25], ["B", "4c", 0, 0.4749, 0.25], ["B", "4c", 0, 0.6797, 0.25]], "relaxed_in": "r²SCAN", "starting_structure": "a calculated one from the Materials Project"}, "values": {"energy_to_exchange_two_nearby_atoms_eV": 2.82}, "ground_state": {"method": "r²SCAN", "program": "dft", "energy_above_hull_meV_per_atom": 0, "magnetic_order": "none"}, "notes_on_the_results": {"notes": ["The cheapest pair that stays exchanged is Co–V (2.69 Å), whose exchange takes 2.82 eV.", "The mean distance to the atoms that were nearest to each site goes from 2.10 to 2.14 Å with V on Co's site (7 B) and from 2.29 to 2.30 Å with Co on V's site (12 B, which end at 2.19 to 2.49 Å).", "The exchanged atoms' moments: Co +1.0 μB, against +0.0 on its own site. Each is counted in a sphere whose size follows the atom's shortest bond, so part of a change can come from that. It has a moment of 0.89 μB.", "A learned potential (PET-OMat) gave DFT its first guesses, and found no other low minimum by pushing the atoms around this pair, leaving aside any in which it goes back. Also relaxed: B1–Co (3.32 Å) from its first guess, 3.08 eV higher; B1–Co (3.32 Å) from a pushed guess, 3.28 eV higher; B1–Co (3.59 Å) from a pushed guess, 3.29 eV higher; B1–Co (3.59 Å) from its first guess, 3.57 eV higher. Part of that comparison is only on the relaxation's coarser k-points. B1–Co (2.03 Å), B3–Co (2.15 Å), B2–V (2.29 Å), B2–V (2.27 Å), B1–V (2.28 Å) and B3–V (2.36 Å) don't count, since on relaxing one of the two atoms goes back to its own site. Further pairs were relaxed only with that potential, which puts B3–Co (2.02 Å), B2–Co (3.45 Å), B3–V (3.79 Å) and 2 more higher, though it can misrank them."]}, "run_times": {"this_property": ["The learned potential PET-OMat, relaxations of a supercell with an antisite pair, 2 runs (100 atoms): 80 s (9 defect positions) and 2.1 min (5 defect positions) on 16 vCPUs (AMD EPYC).", "r²SCAN relaxation in a fixed cell, 14 runs (100 atoms, 3×3×3 k-mesh): from 85 s (4 steps) to 5.5 min (15 steps) on 16 vCPUs (AMD EPYC), summing to 43 min.", "r²SCAN single point, 24 runs: from 19 s (10 atoms, 1,800 k-points) to 19 min (100 atoms, 180 k-points, spin-polarised) on 16 vCPUs (AMD EPYC), summing to 95 min.", "r²SCAN single point (10 atoms, 270 k-points): 12 s on 4 vCPUs (AMD EPYC).", "Together these used 38 vCPU-hours.", "Its runs, timed or not, include those on the perfect crystal."]}}